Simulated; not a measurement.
{"formula": "Mg6SnO8", "space_group": "Fm-3m", "property": "self-trapping of a carrier as a small polaron", "of": {"carrier": "electron"}, "method": {"name": "r²SCAN supercell at one k-point, searched from several distortions in PBEsol, with the carrier's self-interaction avoided by taking its energy from an orbital of the distorted, neutral cell and its forces from a run with a twentieth of it, and corrected for the cell's size", "program": "VASP 6.6.1, with our DFT code for the permittivities, and pydefect 0.10.1 for the correction", "known_error": "In 34 cases in oxides and halides, of which only three were free holes, it agreed with measurement on whether a carrier traps itself."}, "notes": ["A starting distortion around a single atom was calculated for Sn and Mg, and for no other element.", "The values leave out spin–orbit coupling.", "The remaining notes are on the crystal's structure and ground state.", "The gap in r²SCAN is typically 20 to 30% too narrow, by our tests."], "caution": "Some of these results are doubtful; see the notes after them.", "values": {"trapping_energy_eV": 0.0}, "structure": {"cell": {"a": 8.537}, "sites": [["Mg", "24d", 0, 0.25, 0.25], ["Sn", "4a", 0, 0, 0], ["O", "8c", 0.25, 0.25, 0.25], ["O", "24e", 0.2391, 0, 0]], "relaxed_in": "r²SCAN", "starting_structure": "a guess, made by putting other elements into a known structure and scaling its cell"}, "ground_state": {"method": "r²SCAN", "program": "our DFT code", "energy_above_hull_meV_per_atom": 64, "magnetic_order": "none"}, "notes_on_the_results": {"notes": ["The perfect crystal gains by a distortion that a defect or a carrier set off in another calculation, so it is probably unstable at 0 K, and these numbers are for the undistorted form.", "The supercell has 90 atoms, and its images lie 10.5 Å apart. In that cell, at one mean-value k-point, away from Γ, VASP relaxed two starting distortions with PBEsol, and then with r²SCAN the lowest that stayed localised and the likeliest that didn't. In r²SCAN, at that k-point, the undistorted cell's lowest empty orbital is 58% on O, 24% on Sn and 18% on Mg, counting only what lies within spheres about the atoms, which would miss much of it if it is s-like. The electron's level is the energy of the lowest empty orbital of the distorted, neutral cell.", "A localised electron is only metastable, and costs 0.28 eV more than a free one at the conduction-band bottom. So the trapping energy is given as 0. Its level lies 0.99 eV below that edge, and the distortion costs 1.27 eV.", "32% of its orbital is on one Sn, with 53% in all on six O nearby. The Sn's 6 bonds to O, of 2.04 Å, lengthen by 0.11 Å.", "These energies already include pydefect's correction for the cell's small size, mostly for the ions' polarisation beyond it. It lowers the electron's energy by 0.44 eV and deepens its level by 0.88 eV, but those parts depend on the supercell, and only the totals belong to the crystal. The correction uses a high-frequency permittivity of 3.1, and a static permittivity of 9.7."]}, "run_times": {"this_property": ["Our DFT code, r²SCAN DFPT Γ-point phonons, permittivity and Born charges with their ground state (15 atoms, 4×4×4 k-mesh, further k-points of its own for the field's response): 16 s on 16 vCPUs (AMD EPYC).", "pydefect, finite-size charge corrections, 3 runs: 2 to 4 s each on 4 vCPUs (AMD EPYC), summing to 9 s."]}}